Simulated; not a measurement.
{"formula": "CoAu8", "space_group": "I4/mmm", "property": "relaxed structure and formation energy", "method": {"name": "r²SCAN", "program": "dft", "known_error": "On magnetic metals in our tests, it missed measured formation enthalpies by 0.08 eV per atom and volumes by 2% on average. Its competing phases and elements may have used any of our builds. Put on one zero, their energies agreed within 0.13 meV per atom in nine of ten, but about one magnetic run in fifty ended in another state."}, "notes": ["A learned potential took the relaxation's first steps, and DFT finished it. No distortion of lower symmetry was looked for, except any that an order of spins or orbitals brings, so the crystal may be unstable against one.", "The values with spin–orbit coupling rest on a further run, with no atom moved and the spins started along c. All the others leave it out.", "The hull is built from a list of measured and predicted phases of these elements, in the same method. Most of those were relaxed by a learned potential and then loosely by DFT, which in a few left the potential's cell as it was.", "In our tests the cohesive energies of 22 transition metals missed by 0.4 eV per atom on average, and a compound carries its elements' errors in proportion.", "The states at the Fermi level are averaged over about 0.1 eV.", "A label such as Au1 counts that element's sites, in the structure's order.", "The formation energy is relative to ferromagnetic fcc Co (lower in r²SCAN than its usual form) and fcc Au.", "Our list of phases has no other structure of this formula, so none was compared.", "r²SCAN puts the magnetic metals Cr, Fe and Co too low in energy beside many of their compounds, so one that has been made can seem unstable, most of all where that element is among its competing phases. In our tests, the formation energies of CoSb, Co₂P, Zr₂Co, HfCo₂, FeGe, FeSi and Cr₃Si lay about 0.1 to 0.2 eV per atom above measured ones, but those of Pt's alloys with Cr or Fe (CrPt₃, FePt, FePt₃ and Fe₃Pt) lay about as far below.", "A non-collinear magnetic order, of which none was calculated, may be lower.", "r²SCAN can give a metal moments that are too large, or that the real one lacks, and can choose the wrong order."], "values": {"formation_energy_eV_per_atom": 0.052, "energy_above_hull_meV_per_atom": 52, "cohesive_energy_eV_per_atom": 3.52, "band_gap_eV": 0.0, "states_at_fermi_level_per_eV_per_atom": 0.29, "unenhanced_sommerfeld_coefficient_mJ_per_K2_per_mol_of_atoms": 0.69, "density_g_per_cm3": 17.72, "volume_Å3_per_atom": 17.02, "magnetic_order": "antiferromagnetic", "kind_of_order_is_decided_in_this_method": true, "net_moment_μB_per_formula_unit": 0.0, "formation_energy_with_spin_orbit_eV_per_atom": 0.046, "band_gap_with_spin_orbit_eV": 0.0, "states_at_fermi_level_with_spin_orbit_per_eV_per_atom": 0.31, "dimensions_of_bonding": 3, "is_polar": false, "nearest_neighbours_Å": {"Au–Au": 2.82, "Co–Au": 2.84}, "neighbours": {"Co": "12 Au (8 at 2.84 and 4 at 2.87 Å) [cuboctahedron]", "Au1": "10 Au at 2.82 to 2.96 Å and 2 Co at 2.84 Å [cuboctahedron]", "Au2": "11 Au at 2.86 to 2.97 Å and 1 Co at 2.87 Å [cuboctahedron]"}, "lowest_mixture_of_other_formulas": [{"formula": "Au", "share_of_atoms": 0.889}, {"formula": "Co", "share_of_atoms": 0.111}], "energy_above_that_mixture_meV_per_atom": 52}, "structure": {"cell": {"a": 8.707, "c": 4.042}, "sites": [["Co", "2a", 0, 0, 0], ["Au", "8h", 0.3381, 0.3381, 0], ["Au", "8i", 0.3293, 0, 0]], "relaxed_in": "r²SCAN", "before_relaxation": {"source": "a calculated one from the Alexandria database", "space_group": "I4/mmm", "cell": {"a": 8.857, "c": 4.001}, "sites": [["Co", "2a", 0, 0, 0], ["Au", "8h", 0.3389, 0.3389, 0], ["Au", "8i", 0.3294, 0, 0]]}}, "notes_on_the_results": {"notes": ["Its electrons could fill whole bands, but these overlap the next by at least 1.00 eV."]}, "run_times": {"relaxation_and_ground_state": ["The learned potential PET-OMat, first guess at the structure, which DFT may not use (9 atoms): 8 s on 4 vCPUs (AMD EPYC).", "r²SCAN single point, 5 runs (9 atoms): from 11 s (320 k-points, light settings) to 66 s (648 k-points, spin-polarised) on 4 vCPUs (Intel Xeon), summing to 2.6 min.", "r²SCAN single point, 8 runs (spin-polarised): from 17 s (9 atoms, 768 k-points, light settings) to 3.6 min (18 atoms, 384 k-points) on 16 vCPUs, summing to 16 min.", "r²SCAN relaxation, 6 runs (spin-polarised): from 14 s (9 atoms, 320 k-points, 7 steps) to 8.6 min (36 atoms, 192 k-points, 4 steps) on 16 vCPUs, summing to 19 min.", "r²SCAN single point with band energies (36 atoms, 192 k-points, bands at 133 k-points, spin-polarised): 9.5 min on 16 vCPUs (Intel Xeon).", "r²SCAN single point with density of states (36 atoms, 30 k-points, 240-point k-mesh for the density of states, spin-polarised): 3.7 min on 16 vCPUs (Intel Xeon).", "r²SCAN+SOC single point with density of states (36 atoms, 30 k-points, 240-point k-mesh for the density of states): 11 min on 16 vCPUs (Intel Xeon).", "Together these used 16 vCPU-hours."]}}